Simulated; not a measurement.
{"formula": "Mg5HfRh6", "space_group": "Cmmm", "property": "orbital make-up of the electronic states", "method": {"name": "r²SCAN, with Löwdin's projections of the states", "program": "our DFT code", "known_error": "In our tests on 61 crystals, our DFT code and VASP agreed within 0.05 eV on a centre and 1 point on a share nine times in ten, but another choice of orbitals often changes a share by 10 to 60% of itself, and typically moves a centre by 0.1 eV, or by 0.3 for an early metal's d and 0.7 for a metal's p."}, "notes": ["Our DFT code projects the states on free atoms' orbitals, made orthogonal by Löwdin's method, and our own script averages over energy, so counts and shares are approximate.", "A shell's centre is the mean energy of the middle 80% of its filled states, over all its element's atoms, and its marks are the means around their 10% and 90% points. Its count includes its share of the bonds, so a formally empty shell has one too.", "Energies are from the Fermi level, and states are counted down to −12 eV, or −17 for Hf 5d. A shell may have gaps between its marks, so its centre is a mean and needn't be a level. Weight in a distant band can pull a mark far out, and the centre too.", "Densities of states are of both spins, and are converged to about 5%, except beside narrow peaks and in dips. Those at the Fermi level are averaged over about 0.1 eV, so beside a steep edge they take in its tail.", "The rest of the states lies in shells that aren't named, such as most elements' outer s, or in no orbital, as between the atoms. Most metals' empty p shells aren't projected on, so their neighbours' counts and shares take in part of that weight.", "These states are calculated without spin–orbit coupling, which would split Hf 5d."], "structure": {"cell": {"a": 4.41, "b": 13.173, "c": 6.245}, "sites": [["Mg", "2a", 0, 0, 0], ["Mg", "4i", 0, 0.3333, 0], ["Mg", "4j", 0, 0.33, 0.5], ["Hf", "2d", 0, 0, 0.5], ["Rh", "4l", 0, 0.5, 0.2504], ["Rh", "8n", 0, 0.1654, 0.25]], "relaxed_in": "r²SCAN", "starting_structure": "a calculated one from the Alexandria database"}, "values": {"filled_shells": {"Hf 5d": {"electrons_per_atom": 2.9, "centre_eV": -2.89, "lower_mark_eV": -4.3, "upper_mark_eV": -1.0}, "Rh 4d": {"electrons_per_atom": 8.7, "centre_eV": -2.06, "lower_mark_eV": -3.6, "upper_mark_eV": -0.8}}, "states_at_the_fermi_level_per_eV_per_atom": 0.38, "mean_states_per_eV_per_atom_in_ranges_from_the_fermi_level": {"−1.5 to 0 eV": 1.19, "−0.3 to 0 eV": 0.43, "0 to 0.3 eV": 0.37, "0 to 1.5 eV": 0.25}, "shares_at_the_fermi_level_percent": {"Rh 4d": 59, "Hf 5d": 6, "the rest": 35}, "states_at_the_fermi_level_per_eV_per_atom_of_its_element": {"Hf 5d": 0.27, "Rh 4d": 0.45}}, "ground_state": {"method": "r²SCAN", "program": "our DFT code", "energy_above_hull_meV_per_atom": 0, "magnetic_order": "none"}, "notes_on_the_results": {"notes": ["Within 1.5 eV of the Fermi level the density of states, per eV and atom and averaged over about 0.1 eV, is highest (2.08) at −1.20 eV. Within 1.5 eV of the Fermi level it is lowest (0.13) at +1.00 eV."]}, "run_times": {"this_property": ["Our DFT code, r²SCAN single point with density of states (12 atoms, 486 k-points, 2,816-point k-mesh for the density of states): 49 s on 16 vCPUs (AMD EPYC)."]}}